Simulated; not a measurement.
{"formula": "Y3RuIn3Si2", "space_group": "P-62m", "property": "optical response and colour of a metal", "method": {"name": "r²SCAN", "program": "dft", "known_error": "In our tests on 21 metals, its reflectance near 633 nm missed the measured one by 4 percentage points in the median, but by 19 to 28 in copper, TiN and AuAl₂, and in an earlier test by 38 in VN."}, "notes": ["The spectrum is that of independent particles, without local fields or spin–orbit coupling. The free electrons' damping isn't calculated, but taken as 0.1 eV. The transitions between bands are smeared by 0.1 eV, and their lifetimes, which would smooth peaks and dips, are left out.", "A reflectance is a flat surface's at normal incidence, and the colour is that of its mirror reflection in daylight. They and ε are means over polarisations. The film is free-standing and has that mean ε, and the sunlight is AM1.5G. The sphere is far smaller than the wavelength, and a value for a range is a mean over photon energy. The dip is the lowest clear local minimum from 390 to 750 nm, and its place is only rough.", "The lowest plasmon is taken as the first energy at which ε₁ rises through zero with an ε₂ under 2, or under 5 if that zero is sharp. The strongest peak of energy loss can lie far higher. Over 8 eV ε₁ often grazes zero, so the plasmon can be many eV wide, and another zero could have counted. Its energy hasn't been tested against measurement."], "structure": {"cell": {"a": 7.229, "c": 4.316}, "sites": [["Y", "3f", 0.4087, 0, 0], ["Ru", "1a", 0, 0, 0], ["In", "3g", 0.756, 0, 0.5], ["Si", "2d", "1/3", "2/3", 0.5]], "relaxed_in": "r²SCAN", "starting_structure": "a calculated one from the Alexandria database"}, "values": {"unscreened_plasma_energy_of_free_electrons_eV": 2.33, "least_unscreened_plasma_energy_over_polarisations_eV": 2.17, "polarisation_of_plasmon_and_onset": "along c", "lowest_plasmon_eV": 13.78, "interband_onset_eV": null, "reflectance_percent": {"450 nm": 52, "550 nm": 45, "633 nm": 47, "650 nm": 47}, "permittivity_at_633_nm": {"ε1": 11, "ε2": 18}, "dip_in_reflectance": {"wavelength_nm": 560, "reflectance_percent": 45}, "interband_ε2": {"0.5 eV": 12, "0.75 eV": 19, "1 eV": 20, "1.25 eV": 20, "1.5 eV": 19, "2 eV": 18, "3 eV": 22, "5 eV": 8.9}, "colour_CIELAB": {"L*": 74, "a*": 3, "b*": -6, "C*": 7}, "sunlight_absorbed_by_an_opaque_piece_percent": 51, "daylight_through_a_10_nm_film_percent": 23, "width_of_hyperbolic_range_eV": 0.0, "absorption_of_a_small_sphere_in_water_um2_per_um3": {"400 to 700 nm": 9.4, "700 to 1350 nm": 3.9}, "mean_interband_ε2_from_800_to_2500_nm": 18}, "ground_state": {"method": "r²SCAN", "program": "dft", "energy_above_hull_meV_per_atom": 99, "magnetic_order": "none"}, "notes_on_the_results": {"notes": ["The free electrons' plasma energy is 2.33 eV (2.2 across c and 2.6 along c). The plasmon is given for light polarised along c, where the crystal conducts best. That polarisation's ε₁ first rises through zero at 0.53 eV, but with an ε₂ of 15 that is too damped to count as a plasmon. The lowest zero that is sharp, or has little loss, is the plasmon at 13.78 eV.", "Up to 8 eV, the mean ε₂ of the transitions between bands has local peaks of 20 at 1.0 eV and 25 at 2.8 eV. For light polarised along c, the ε₂ of the transitions between bands is already over 1 at 0.3 eV, the lowest energy that is looked at, so no onset is given. A clear window, in which it stays under 1 just above the plasmon, is looked for only where the plasmon lies under 5 eV.", "At 633 nm, depending on the polarisation, it reflects 49% across c and 43% along c, a contrast of 5 points by the unrounded values.", "The absorption of a small sphere of it in water has no strong, clear peak between 0.5 and 5 eV, but rises to 58 μm² per μm³ by 5 eV. The sphere's plasmon needs ε₁ near −3.5 and a small ε₂.", "From 2.97 eV to 3.52 eV, ε₁ is negative for one polarisation and positive for another, and that is the widest of several such stretches. But to count as hyperbolic it has to be larger in size than ε₂ in both, and no such range is 0.05 eV wide. Within that stretch it comes nearest at 3.47 eV, where ε is −3.0 + 20i across c and 3.0 + 19i along c."]}, "run_times": {"this_property": ["r²SCAN single point with independent-particle optics (9 atoms, 360 k-points, 126 bands, k·p interpolation between the k-points): 96 s on 4 vCPUs (Intel Xeon)."]}}